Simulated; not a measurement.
{"material": "amorphous Si₉₂Ca₈ oxide", "nominal_atomic_percent": {"Ca": 2.74, "O": 65.75, "Si": 31.51}, "how_its_cells_were_made": "The learned potential PET-MAD-S 1.6 cooled 6 melts of about 100 atoms (starting temperature 4400 to 4500 K) at 96 to 99 K/ps, with its pressure corrected to DFT's, to 45% of their starting temperature, and then to 300 K in a few ps. VASP, in r²SCAN+rVV10 without spin, then relaxed each glass's atoms and volume at 0 K. Springs kept the hot anions from pairing. So fast a quench leaves more disorder than a real glass has, and the composition may really crystallise or unmix.", "cell": "Number 5 of 6. One cell's values scatter about the glass's.", "atoms_in_the_cell": {"Ca": 3, "O": 65, "Si": 31}, "structure": {"method": "A learned potential's quench, last relaxed in r²SCAN+rVV10 by our DFT code.", "cubic_cell_side_angstrom": 11.345, "positions_angstrom": {"Ca": [[10.0, 3.27, 1.93], [10.08, 1.27, 5.31], [10.06, 9.68, 7.4]], "O": [[0.78, 5.91, 8.68], [7.72, 5.08, 11.31], [9.76, 5.75, 4.27], [3.99, 8.82, 2.31], [9.79, 5.65, 6.88], [3.69, 2.99, 9.07], [7.43, 1.53, 8.23], [0.83, 1.57, 5.06], [5.05, 10.02, 0.08], [5.51, 11.2, 9.03], [7.19, 6.81, 9.37], [2.52, 0.9, 8.17], [4.35, 0.12, 2.09], [3.33, 0.61, 5.15], [5.82, 5.24, 1.9], [9.8, 0.53, 7.48], [4.98, 1.67, 7.27], [9.41, 3.08, 4.06], [9.56, 2.19, 9.6], [2.7, 7.29, 4.18], [2.13, 4.16, 10.9], [2.55, 1.87, 0.86], [2.22, 10.09, 6.68], [9.41, 10.44, 5.2], [10.59, 8.08, 8.86], [4.98, 8.11, 9.59], [9.29, 2.98, 7.07], [6.52, 10.94, 6.66], [6.18, 8.38, 7.31], [0.2, 0.64, 10.63], [9.29, 7.96, 5.69], [3.14, 10.05, 9.3], [9.47, 1.49, 0.85], [7.28, 11.33, 10.93], [9.73, 5.8, 9.89], [3.31, 4.84, 2.2], [2.3, 9.8, 4.04], [7.46, 7.16, 1.64], [4.62, 4.44, 11.13], [3.39, 5.51, 8.99], [8.19, 4.75, 2.6], [6.45, 9.62, 2.21], [8.82, 8.81, 3.13], [0.37, 6.95, 11.08], [7.05, 9.07, 4.96], [1.49, 8.14, 1.97], [11.34, 2.98, 11.33], [2.47, 5.98, 6.54], [7.83, 4.58, 5.58], [2.6, 7.82, 8.38], [9.68, 10.43, 9.94], [8.5, 9.2, 0.55], [7.47, 9.3, 9.37], [4.84, 2.76, 1.85], [1.51, 5.03, 4.24], [0.35, 7.03, 5.51], [0.64, 10.39, 8.68], [2.86, 2.82, 3.86], [4.52, 9.6, 5.53], [2.78, 8.06, 11.03], [2.8, 2.82, 6.47], [1.06, 3.67, 2.06], [4.89, 1.25, 11.14], [7.89, 4.61, 8.46], [0.59, 9.53, 11.27]], "Si": [[3.5, 2.12, 7.74], [2.25, 6.26, 8.12], [1.29, 8.13, 0.34], [2.16, 10.69, 8.18], [3.1, 10.38, 5.33], [11.02, 6.75, 9.58], [1.49, 3.1, 0.57], [8.24, 10.07, 10.57], [7.33, 5.58, 1.47], [2.6, 8.5, 3.1], [8.65, 4.47, 7.02], [10.36, 1.71, 10.92], [6.14, 0.69, 7.79], [1.78, 6.35, 5.13], [3.42, 8.49, 9.61], [9.04, 1.74, 8.14], [8.72, 4.5, 4.19], [3.47, 4.27, 10.0], [8.66, 9.15, 4.7], [4.95, 9.97, 1.71], [11.29, 10.48, 10.16], [7.78, 8.72, 1.91], [4.63, 4.31, 1.41], [4.11, 1.47, 1.2], [8.14, 5.58, 9.77], [10.15, 6.59, 5.6], [5.68, 11.29, 10.62], [6.43, 8.14, 8.9], [2.35, 1.94, 5.14], [2.22, 4.1, 3.15], [6.03, 9.49, 6.12]]}}, "density": {"method": "The volume that VASP's r²SCAN+rVV10 gave after the learned potential's quench.", "known_error": "It was 4% from the measured density (root mean square) in 45 oxide glasses and dense films.", "g_per_cm3": 2.31}, "thermal_conductivity": {"method": "Calculated by the harmonic theory of Allen and Feldman, in r²SCAN+rVV10 without spin, by our plane-wave PAW DFT code. That relaxed the cell's atoms again at its volume, to 0.003 eV/Å, and found its force constants by perturbation theory, at 500 eV and Γ. They were interpolated to 4×4×4 wavevectors, with the long-ranged forces of the Born charges. A mode's diffusivity sums its couplings to the others by the heat flux, and we gave that sum's delta function a Gaussian's standard deviation of 1.5 meV, which is four spacings of the lower half of the modes. The modes have Bose–Einstein statistics, and the structure is frozen at every temperature. Anharmonicity, the long free paths of sound waves, any electrons' heat and a film's interfaces are left out.", "known_error": "It usually reads low, and it failed its check on films. For about 55 bulk oxide glasses at room temperature, it gave a median 0.8 of the measured value, and 0.65 to 1.1 for eight in ten. About a quarter of those were measured as diffusivities, which we multiplied by our own heat capacities. For 19 oxide and nitride films the median was 0.8 too, but that range was 0.5 to 1.6, and it predicted the changes between one laboratory's films no better than assuming none. In–Zn and In–Ga–Zn oxides read 0.45 to 0.75, and no oxide of Hf or Zr could be checked. Other temperatures are nearly unchecked, and the cold values can be much lower still, as Si₃N₄'s was at 100 K.", "at_300_k_w_per_m_k": 0.929, "along_x_y_and_z_at_300_k_w_per_m_k": [0.927, 0.834, 1.02], "by_temperature_w_per_m_k": {"100 K": 0.458, "150 K": 0.638, "200 K": 0.765, "250 K": 0.858, "300 K": 0.929, "400 K": 1.03, "500 K": 1.09, "600 K": 1.12}}, "dielectric_response": {"method": "Perturbation theory in r²SCAN+rVV10 by our DFT code, on a shifted 2×2×2 mesh, with the ions' part from the harmonic modes at Γ. One soft mode can dominate that part in a cell.", "known_error": "These weren't themselves checked against measurements. In 356 oxide cells both constants were a median 2% above those of a method in VASP, whose static constant erred by about 25% against measured oxides. That one was 1.6 to 1.8 times too high for five of nine films with much La or Zr, and only 0.4 to 0.6 of the four highest measured constants, those of Nb₂O₅, SrTa₂O₆, LaLuO₃ and a bismuth borate.", "electronic_dielectric_constant": 2.22, "static_dielectric_constant": 4.6, "mean_born_charges_e": {"Ca": 2.28, "O": -1.64, "Si": 3.21}}, "run_times": ["r²SCAN+rVV10 relaxation, perturbation theory with a field and Allen–Feldman sums in our DFT code (99 atoms): 426 s on 16 vCPUs (AMD EPYC)."]}